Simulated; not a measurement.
{"series": "The ions of PtOFₙ, in the gas", "what_changes": "the number of F ligands, n", "about": "These values are gathered from the members' own records, and the series may have further members that aren't given here. A pair of members is compared in the methods that have both. The methods disagree on it if two put it in opposite orders, each by more than any stated margin, and it's otherwise too close to tell if one is within that margin. Signs are counted likewise. A percentage is null where the mean size is within the margin. Agreement between methods doesn't show that they're right.", "quantities": [{"quantity": "the vertical ionisation energy, in eV", "methods_and_checks": ["Single points in PySCF, in a triple-zeta basis with diffuse functions (quadruple zeta for CCSD(T)), on ωB97X-D3(BJ) structures, with a shared spin–orbit shift and, unless the value is vertical, zero-point energy. A member may never have been made. The check that follows covers only the members that are marked as within it. On 24 measured vertical ionisation energies of transition metals' compounds (d⁰ and d¹⁰ halides and oxides, metallocenes and two carbonyls), ωB97M-V is off by a mean of 0.22 eV (2.3%), which passes the limit of 5% that was set beforehand, as do its trends."], "members": [{"member": "PtO", "ωB97M-V": 9.63, "PBE0-D3(BJ)": 9.79, "r²SCAN-D4": 10.06, "B2GP-PLYP-D3(BJ)": 10.11, "CCSD(T)": 9.93}, {"member": "PtOF", "note": "The methods disagree on the spin of PtOF: the doublet is lower in r²SCAN-D4, by up to 0.22 eV. The relaxed PtOF is taken as the quartet in every method. In ωB97M-V, PtOF⁺ at the neutral's structure is a mixture of spins (⟨S²⟩ is 2.33, against 2.00 for a pure triplet), and no energy is corrected for that.", "ωB97M-V": 11.17, "PBE0-D3(BJ)": 11.09, "r²SCAN-D4": 10.82, "B2GP-PLYP-D3(BJ)": 11.52, "CCSD(T)": 11.0}, {"member": "PtOF2", "ωB97M-V": 11.65, "PBE0-D3(BJ)": 11.47, "r²SCAN-D4": 11.15, "B2GP-PLYP-D3(BJ)": 11.72, "CCSD(T)": 11.66}], "agreement": {"margin": 0.05, "all methods": {"on_each_member's_sign": {"agree": 3, "disagree": 0}, "on_each_pair's_order": {"agree": 3, "disagree": 0}}, "PBE0-D3(BJ) against ωB97M-V": {"on_each_member's_sign": {"agree": 3, "disagree": 0}, "on_each_pair's_order": {"agree": 3, "disagree": 0}, "mean_difference": -0.0333, "mean_absolute_difference_as_percent_of_the_mean_size": 1.3, "mean_absolute_difference_in_changes_between_members_as_percent_of_their_mean_size": 16.8}, "r²SCAN-D4 against ωB97M-V": {"on_each_member's_sign": {"agree": 3, "disagree": 0}, "on_each_pair's_order": {"agree": 3, "disagree": 0}, "mean_difference": -0.14, "mean_absolute_difference_as_percent_of_the_mean_size": 3.9, "mean_absolute_difference_in_changes_between_members_as_percent_of_their_mean_size": 46.0}, "B2GP-PLYP-D3(BJ) against ωB97M-V": {"on_each_member's_sign": {"agree": 3, "disagree": 0}, "on_each_pair's_order": {"agree": 3, "disagree": 0}, "mean_difference": 0.3, "mean_absolute_difference_as_percent_of_the_mean_size": 2.8, "mean_absolute_difference_in_changes_between_members_as_percent_of_their_mean_size": 20.3}, "CCSD(T) against ωB97M-V": {"on_each_member's_sign": {"agree": 3, "disagree": 0}, "on_each_pair's_order": {"agree": 3, "disagree": 0}, "mean_difference": 0.0467, "mean_absolute_difference_as_percent_of_the_mean_size": 1.5, "mean_absolute_difference_in_changes_between_members_as_percent_of_their_mean_size": 23.3}}}, {"quantity": "the adiabatic ionisation energy, in eV", "methods_and_checks": ["Single points in PySCF, in a triple-zeta basis with diffuse functions (quadruple zeta for CCSD(T)), on ωB97X-D3(BJ) structures, with a shared spin–orbit shift and, unless the value is vertical, zero-point energy. A member may never have been made. Each ion has the lowest form that any start reached. Other isomers weren't searched for, and may lie lower. The check that follows covers only the members that are marked as within it. On 23 measured adiabatic ionisation energies of transition metals' compounds (small oxides, carbonyls, Cp compounds and three monofluorides), ωB97M-V is off by a mean of 0.22 eV (2.9%), which passes the limit of 5% that was set beforehand, as do its trends."], "members": [{"member": "PtO", "note": "It's within the check. ωB97M-V's adiabatic ionisation energy is 0.37 eV (4%) below the measured value that our check had for this molecule. CCSD(T) is within 0.07 eV of it.", "ωB97M-V": 9.63, "PBE0-D3(BJ)": 9.79, "r²SCAN-D4": 10.06, "B2GP-PLYP-D3(BJ)": 10.12, "CCSD(T)": 9.93}, {"member": "PtOF", "note": "The methods disagree on the spin of PtOF: the doublet is lower in r²SCAN-D4, by up to 0.22 eV. The relaxed PtOF is taken as the quartet in every method. In the reference determinant of CCSD(T), PtOF⁺ is a mixture of spins (⟨S²⟩ is 2.18, against 2.00 for a pure triplet), which makes CCSD(T) and B2GP-PLYP-D3(BJ) less sure.", "ωB97M-V": 11.0, "PBE0-D3(BJ)": 10.92, "r²SCAN-D4": 10.69, "B2GP-PLYP-D3(BJ)": 11.17, "CCSD(T)": 10.84}, {"member": "PtOF2", "ωB97M-V": 11.0, "PBE0-D3(BJ)": 10.86, "r²SCAN-D4": 10.61, "B2GP-PLYP-D3(BJ)": 10.82, "CCSD(T)": 10.84}], "agreement": {"margin": 0.05, "all methods": {"on_each_member's_sign": {"agree": 3, "disagree": 0}, "on_each_pair's_order": {"agree": 2, "disagree": 0, "too_close_to_tell": 1}}, "PBE0-D3(BJ) against ωB97M-V": {"on_each_member's_sign": {"agree": 3, "disagree": 0}, "on_each_pair's_order": {"agree": 2, "disagree": 0, "too_close_to_tell": 1}, "mean_difference": -0.02, "mean_absolute_difference_as_percent_of_the_mean_size": 1.2, "mean_absolute_difference_in_changes_between_members_as_percent_of_their_mean_size": 21.9}, "r²SCAN-D4 against ωB97M-V": {"on_each_member's_sign": {"agree": 3, "disagree": 0}, "on_each_pair's_order": {"agree": 2, "disagree": 0, "too_close_to_tell": 1}, "mean_difference": -0.09, "mean_absolute_difference_as_percent_of_the_mean_size": 3.6, "mean_absolute_difference_in_changes_between_members_as_percent_of_their_mean_size": 59.9}, "B2GP-PLYP-D3(BJ) against ωB97M-V": {"on_each_member's_sign": {"agree": 3, "disagree": 0}, "on_each_pair's_order": {"agree": 2, "disagree": 0, "too_close_to_tell": 1}, "mean_difference": 0.16, "mean_absolute_difference_as_percent_of_the_mean_size": 2.7, "mean_absolute_difference_in_changes_between_members_as_percent_of_their_mean_size": 48.9}, "CCSD(T) against ωB97M-V": {"on_each_member's_sign": {"agree": 3, "disagree": 0}, "on_each_pair's_order": {"agree": 2, "disagree": 0, "too_close_to_tell": 1}, "mean_difference": -0.00667, "mean_absolute_difference_as_percent_of_the_mean_size": 2.0, "mean_absolute_difference_in_changes_between_members_as_percent_of_their_mean_size": 33.6}}}, {"quantity": "the adiabatic electron affinity, in eV", "methods_and_checks": ["Single points in PySCF, in a triple-zeta basis with diffuse functions (quadruple zeta for CCSD(T)), on ωB97X-D3(BJ) structures, with a shared spin–orbit shift and, unless the value is vertical, zero-point energy. A member may never have been made. Each ion has the lowest form that any start reached. Other isomers weren't searched for, and may lie lower. The check that follows covers only the members that are marked as within it. On 36 measured adiabatic electron affinities of transition metals' compounds (mostly oxides and carbonyls, with only two halides), ωB97M-V is off by a mean of 0.20 eV (9.8%), which passes the limit of 12% that was set beforehand, as do its trends."], "members": [{"member": "PtO", "note": "The spin–orbit shift, which is only rough for a transition metal's ions, is 0.24 eV for this value.", "ωB97M-V": 2.1, "PBE0-D3(BJ)": 2.08, "r²SCAN-D4": 2.08, "B2GP-PLYP-D3(BJ)": 2.04, "CCSD(T)": 2.2}, {"member": "PtOF", "note": "The methods disagree on the spin of PtOF: the doublet is lower in r²SCAN-D4, by up to 0.22 eV. The relaxed PtOF is taken as the quartet in every method.", "ωB97M-V": 3.48, "PBE0-D3(BJ)": 3.48, "r²SCAN-D4": 3.63, "B2GP-PLYP-D3(BJ)": 3.74, "CCSD(T)": 3.7}, {"member": "PtOF2", "ωB97M-V": 3.88, "PBE0-D3(BJ)": 3.72, "r²SCAN-D4": 3.68, "B2GP-PLYP-D3(BJ)": 3.85, "CCSD(T)": 3.95}], "agreement": {"margin": 0.05, "all methods": {"on_each_member's_sign": {"agree": 3, "disagree": 0}, "on_each_pair's_order": {"agree": 2, "disagree": 0, "too_close_to_tell": 1}}, "PBE0-D3(BJ) against ωB97M-V": {"on_each_member's_sign": {"agree": 3, "disagree": 0}, "on_each_pair's_order": {"agree": 3, "disagree": 0}, "mean_difference": -0.06, "mean_absolute_difference_as_percent_of_the_mean_size": 1.9, "mean_absolute_difference_in_changes_between_members_as_percent_of_their_mean_size": 9.0}, "r²SCAN-D4 against ωB97M-V": {"on_each_member's_sign": {"agree": 3, "disagree": 0}, "on_each_pair's_order": {"agree": 2, "disagree": 0, "too_close_to_tell": 1}, "mean_difference": -0.0233, "mean_absolute_difference_as_percent_of_the_mean_size": 3.9, "mean_absolute_difference_in_changes_between_members_as_percent_of_their_mean_size": 19.7}, "B2GP-PLYP-D3(BJ) against ωB97M-V": {"on_each_member's_sign": {"agree": 3, "disagree": 0}, "on_each_pair's_order": {"agree": 3, "disagree": 0}, "mean_difference": 0.0567, "mean_absolute_difference_as_percent_of_the_mean_size": 3.7, "mean_absolute_difference_in_changes_between_members_as_percent_of_their_mean_size": 18.0}, "CCSD(T) against ωB97M-V": {"on_each_member's_sign": {"agree": 3, "disagree": 0}, "on_each_pair's_order": {"agree": 3, "disagree": 0}, "mean_difference": 0.13, "mean_absolute_difference_as_percent_of_the_mean_size": 4.1, "mean_absolute_difference_in_changes_between_members_as_percent_of_their_mean_size": 8.4}}}, {"quantity": "the peak of the total cross section for ionisation by electrons, in Å²", "methods_and_checks": ["The binary-encounter-Bethe (BEB) model, on PySCF's Hartree–Fock orbitals with its threshold moved to DFT's ionisation energy, or on G₀W₀'s levels from ωB97X-D3(BJ). Both have core potentials beyond Ne. On 1 measured peak cross section of a transition metal's compound, BEB on Hartree–Fock's levels is off by 0.30 Å² (2.0%), but that is too few to judge."], "members": [{"member": "PtO", "BEB on Hartree–Fock's levels": 7.17, "BEB on G₀W₀'s levels": 8.34}, {"member": "PtOF", "note": "The methods disagree on the spin of PtOF: the doublet is lower in r²SCAN-D4, by up to 0.22 eV. The relaxed PtOF is taken as the quartet in every method.", "BEB on Hartree–Fock's levels": 7.41, "BEB on G₀W₀'s levels": 8.56}, {"member": "PtOF2", "BEB on Hartree–Fock's levels": 7.54, "BEB on G₀W₀'s levels": 9.29}], "agreement": {"BEB on G₀W₀'s levels against BEB on Hartree–Fock's levels": {"on_each_member's_sign": {"agree": 3, "disagree": 0}, "on_each_pair's_order": {"agree": 3, "disagree": 0}, "mean_difference": 1.36, "mean_absolute_difference_as_percent_of_the_mean_size": 18.4, "mean_absolute_difference_in_changes_between_members_as_percent_of_their_mean_size": 162.2}}}, {"quantity": "the mean static electronic polarisability, in Å³", "methods_and_checks": ["ωB97M-V without its VV10 term, in PySCF, with all electrons in x2c-TZVPPall and diffuse functions. The polarisability is the electronic part alone, from the dipole in small static fields. The check that follows covers only the members that are marked as within it. On 16 measured polarisabilities (of hydrides, halides, three metallocenes and OsO4), ωB97M-V is off by a mean of 0.31 Å³ (3.6%), which passes the limit of 6% that was set beforehand, as do its trends."], "members": [{"member": "PtO", "ωB97M-V": 6.37}, {"member": "PtOF", "note": "The methods disagree on the spin of PtOF: the doublet is lower in r²SCAN-D4, by up to 0.22 eV. The relaxed PtOF is taken as the quartet in every method.", "ωB97M-V": 5.58}, {"member": "PtOF2", "ωB97M-V": 5.89}]}]}